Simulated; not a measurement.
{"formula": "YTaO4", "space_group": "C2/c", "property": "point defect", "of": {"defect": "Mg on Y's site"}, "method": {"name": "HSE06 supercell at one k-point, with the atoms held where r²SCAN left them after a search in PBEsol, and corrected for its size", "program": "VASP 6.6.1, with our DFT code for the band gap and the permittivities, and pydefect 0.10.1 for the correction", "known_error": "Only two deep acceptors' levels were checked, which were 0.06 and 0.13 eV deeper than measured; it binds localised holes less deeply than our study in r²SCAN, by up to 2 eV in the widest gaps."}, "notes": ["Charges from +3 to −1 were calculated, in a supercell of 60 atoms whose images lie 9.8 Å apart. There, at one mean-value k-point, away from Γ, VASP relaxed 17 defect structures with PBEsol, and then, with r²SCAN, the best at each charge that the defect held. A relaxation stops, often at its first step in the second functional, once it is predicted to gain under 4 meV more in the first or 8 meV in the second, and that gain is counted. One that runs out of steps may have up to 50 meV left. The size correction (after Kumagai and Oba) uses a static permittivity of 13 to 29 by axis.", "This Mg has no valence electron left to give once the defect's charge is −1, so at +3 the further holes are on the host's atoms, some of which may have formed a new bond. Only the nearest neighbours are listed, so longer bonds may be left out.", "In such a compound of Ta, HSE06's gap may be too wide as well as too narrow, and the levels' depths err with it.", "The remaining notes are on the crystal's structure and ground state.", "In a wide-gap oxide of Ti, V, Nb, Ta, Mo or W, the gap in r²SCAN is typically 0 to 15% below the measured edge of absorption, by our tests."], "caution": "Some of these results are doubtful; see the notes after them.", "values": {"host_band_gap_eV": 5.71, "stable_charges": [3, -1], "further_charges_may_be_stable": true, "transition_levels": [{"charges": "+3/-1", "above_valence_band_eV": 0.98, "below_conduction_band_eV": 4.73}]}, "structure": {"cell": {"a": 6.99, "b": 10.966, "c": 5.06, "beta": 130.65}, "sites": [["Y", "4e", 0, 0.1314, 0.25], ["Ta", "4e", 0, 0.6018, 0.25], ["O", "8f", 0.1575, 0.2903, 0.6607], ["O", "8f", 0.2426, 0.4686, 0.2118]], "relaxed_in": "r²SCAN", "starting_structure": "a calculated one from the Materials Project"}, "ground_state": {"method": "r²SCAN", "program": "our DFT code", "energy_above_hull_meV_per_atom": 0, "magnetic_order": "none"}, "notes_on_the_results": {"notes": ["VASP then ran HSE06 on five of the defect's structures and on the perfect cell, with the atoms held. Those are the states that were stable in r²SCAN or might become so, and the hybrid hasn't tested any other charge. The valence-band top is the perfect cell's highest level, moved by r²SCAN's step from its k-point to the true top, and the gap of 5.7 eV is HSE06's by our DFT code. These values leave out spin–orbit coupling, which hardly changes the ground state's gap.", "As the Fermi level rises through the gap, the defect's charge goes from +3 to −1. (+3/−1) lies 0.98 eV above the valence-band top and 4.73 eV below the conduction-band bottom. It takes more than one electron at once (negative U), and there the charge +2 lies 0.08 eV higher, +1 lies 0.59 eV higher and 0 lies 0.36 eV higher.", "Counting from the valence-band top, the study from r²SCAN's energies, in the same gap, has (+3/0) unsettled at 0.87 eV; (0/−1) at 0.89 eV. That study's energy at a charge of 0 isn't plain r²SCAN's, whose self-interaction tends to spread a carrier. The trapped hole's energy is taken from its orbital, as calculated in the same structure without that carrier.", "At a charge of −1, it has 6 O at 2.11 to 2.45 Å, where Y had 8 O at 2.29 to 2.45 Å (of which 2 O are now 2.81 Å away), and lies 0.3 Å off the site. At a charge of +3, it has 6 O at 2.00 to 2.22 Å, where Y had 8 O at 2.29 to 2.45 Å (of which 2 O are now 2.75 to 3.00 Å away), and lies 0.7 Å off the site, and one O atom has moved 1.9 Å off its site.", "At a charge of +2, HSE06 leaves a force of 2.1 eV/Å, net of any in the perfect cell, on an atom of a localised state that misses being stable by 0.08 eV, so that state might gain up to some tenths of an eV by relaxing. With self-interaction taken out, the study in r²SCAN traps a hole 0.89 eV from the valence-band top, at a charge of 0. Methods can differ by half an eV or more on such a carrier, even on one structure.", "Another form of this crystal is 4 meV per atom lower, so this one may be unstable to a distortion that this supercell can't hold."]}, "run_times": {"this_property": ["Our DFT code, r²SCAN single point (12 atoms, 75 k-points): 8 s on 4 vCPUs (AMD EPYC).", "Our DFT code, HSE06 single point with band energies (12 atoms, 45 k-points, bands at 4 k-points): 39 s on 16 vCPUs (AMD EPYC).", "Our DFT code, r²SCAN single point with band energies (12 atoms, 147 k-points, bands at 4 k-points): 11 s on 4 vCPUs (AMD EPYC).", "Our DFT code, r²SCAN DFPT Γ-point phonons, permittivity and Born charges with their ground state (12 atoms, 75 k-points, further k-points of its own for the field's response): 18 s on 16 vCPUs (AMD EPYC).", "pydefect, finite-size charge corrections, 31 runs: 2 to 3 s each on 4 vCPUs (AMD EPYC), summing to 69 s.", "Its runs, timed or not, include those on the perfect crystal, and the semilocal search for the defect's structures."]}}